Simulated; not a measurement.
{"material": "Cu(111) on BaO(110) (rock salt structure)", "family": "metal films on oxides and halides", "design": {"metal": "Cu(111)", "substrate": "BaO(110)"}, "interface": "Cu(111) on BaO(110) (rock salt structure)", "metal_structure": "fcc", "model": "A clean film on a clean face, at 0 K. It is strained to a common cell with at least six of its atoms to a layer, and never to a smaller one or a multiple of that, even where the two lattices match, so it usually meets the face at many different sites. The work of adhesion is the work to part them, or twice the metal's surface energy if that is less. The contact angle follows from it by the Young–Dupré equation.", "method": "r²SCAN+rVV10 with PAW at 450 eV, in the DFT code. The learned potential PET-MAD searched for the face's reconstruction and the film's placing, and DFT relaxed the lowest that it found, with the ceramic's lower half held and the film's outer layers rigid. There is no dipole correction. Each material's crystal and surface energy, and an insulator's band edges, were calculated once beforehand, and aren't among this design's timed runs.", "check_against_measurements": {"summary": "The work of adhesion was compared with published wetting, mostly read at second hand (Harding 1970, Ogino 1973, Li 1992, Gladkikh 2015, and others). Nearly all is of liquid drops, whose works were divided by 0.78, the median ratio of the liquids' measured tensions to the calculated surface energies. On 46 pairs, changes were 0.73 J/m² off, against 0.84 for predicting none, but changes of substrate alone were no better than predicting none, and Fe, Co and Ni on silica came out about 1 J/m² too low. So the least change is supported only for a change of metal. A single contact angle, fitted to all pairs, does better, at 0.60. Pairs that reacted in the laboratory were left out, though some are allowed here, such as Ti on MgO. The angle was not scored, and the height and the barrier are unchecked. Three pairs that were found later, on Y₂O₃ and BaTiO₃, were missed by 0.4 to 0.6 J/m², and leave those figures nearly as they are. Only 16 of the listed crystals were compared, so the rest are unchecked, as are films of Sb, Bi and compounds.", "properties": {"work of adhesion": {"bar": "missed, with an error in a change of 0.73 J/m² where at most 0.45 was allowed, and 73% of signs right where 80% were needed", "least_change_taken_as_resolved": "0.8 J/m²"}}, "failed": {"a work of adhesion's change between two substrates": "an error in a change of 0.68 J/m², against a bar of 0.45 and 0.60 for predicting no change"}}, "work_of_adhesion_J_per_m2": 1.05, "work_to_part_J_per_m2": 1.05, "work_to_part_before_sides_relax_J_per_m2": 1.73, "work_to_part_by_PET_MAD_J_per_m2": 0.79, "given_back_as_sides_relax_J_per_m2": {"film": 0.47, "ceramic": 0.21}, "contact_angle_degrees": 116, "metal_surface_energy_J_per_m2": 1.85, "ceramic_surface_energy_mean_of_both_faces_J_per_m2": 1.03, "first_layer_above_highest_ceramic_atom_angstrom": 2.59, "first_layer_to_nearest_ceramic_atom": {"Cu–Ba": {"least_angstrom": 3.03, "mean_angstrom": 3.39, "film_atoms": 16, "film_atoms_near_the_least": 10, "near_means_within_angstrom": 0.35}, "Cu–O": {"least_angstrom": 1.9, "mean_angstrom": 3.29, "film_atoms": 16, "film_atoms_near_the_least": 3, "near_means_within_angstrom": 0.35}}, "in_the_top_angstrom_of_a_cell_of_the_bare_face": "1 Ba and 1 O", "area_angstrom2": 86.1, "film_principal_strains": [0.0174, -0.0365], "angle_as_laid_between_film_shortest_in_plane_bond_and_face_shortest_repeat_degrees": 15.8, "k_mesh": [4, 2, 1], "electron_barrier_with_HSE06_edges_eV": 1.15, "ceramic_HSE06_gap_on_its_mesh_eV": 3.27, "barrier_range_over_the_middle_atoms_eV": 0.85, "barrier_definition": "The bulk's HSE06 conduction edge, lined up on the electrostatic potential at the slab's middle atoms, less the slab's r²SCAN+rVV10 Fermi level. The range is the span of those atoms' line-ups. That span is between single sites of a thin, relaxed slab, and isn't the mean's error. In 173 test designs the innermost atoms alone moved the mean by at most about 0.25 eV.", "bulk_HSE06_and_r2SCAN_edges_seconds_on_16_CPUs": 16, "structure_relaxed_by_PET_MAD": {"cell_angstrom": [[3.902, 5.518, 0.0], [-11.705, 5.518, 0.0], [0.0, 0.0, 27.686]], "elements": ["Ba", "Ba", "Ba", "Ba", "O", "O", "O", "O", "Ba", "Ba", "Ba", "Ba", "O", "O", "O", "O", "Ba", "Ba", "Ba", "Ba", "O", "O", "O", "O", "Ba", "Ba", "Ba", "Ba", "O", "O", "O", "O", "Ba", "Ba", "Ba", "Ba", "O", "O", "O", "O", "Cu", "Cu", "Cu", "Cu", "Cu", "Cu", "Cu", "Cu", "Cu", "Cu", "Cu", "Cu", "Cu", "Cu", "Cu", "Cu", "Cu", "Cu", "Cu", "Cu", "Cu", "Cu", "Cu", "Cu", "Cu", "Cu", "Cu", "Cu", "Cu", "Cu", "Cu", "Cu", "Cu", "Cu", "Cu", "Cu", "Cu", "Cu", "Cu", "Cu", "Cu", "Cu", "Cu", "Cu", "Cu", "Cu", "Cu", "Cu", "Cu", "Cu", "Cu", "Cu", "Cu", "Cu", "Cu", "Cu", "Cu", "Cu", "Cu", "Cu", "Cu", "Cu", "Cu", "Cu"], "positions_angstrom": [[-5.854, 8.338, 5.5], [-5.854, 2.82, 5.5], [1.949, 2.82, 5.5], [-1.952, 2.82, 5.5], [-5.854, 5.201, 5.7], [-1.952, 5.201, 5.7], [-9.756, 5.201, 5.7], [1.949, 5.201, 5.7], [-7.805, 5.526, 7.325], [-3.903, 5.526, 7.325], [-0.001, 0.008, 7.325], [-0.001, 5.526, 7.325], [-7.805, 8.262, 7.235], [-3.903, 8.262, 7.235], [-0.002, 2.745, 7.235], [-3.903, 2.745, 7.235], [-5.852, 8.277, 9.32], [-5.852, 2.759, 9.32], [1.951, 2.759, 9.32], [-1.951, 2.759, 9.32], [-5.852, 5.518, 9.32], [-1.951, 5.518, 9.32], [-9.754, 5.518, 9.32], [1.951, 5.518, 9.32], [-7.732, 5.568, 11.294], [-3.879, 5.552, 11.387], [-0.061, -0.021, 11.259], [-0.008, 5.472, 11.331], [-7.816, 8.289, 11.31], [-3.873, 8.274, 11.343], [-0.032, 2.755, 11.291], [-3.95, 2.765, 11.336], [-5.868, 8.546, 13.111], [-5.875, 2.806, 13.146], [1.928, 2.558, 13.147], [-1.978, 2.675, 13.078], [-5.753, 5.56, 13.222], [-1.875, 5.413, 13.178], [-9.762, 5.552, 12.751], [1.81, 5.526, 13.234], [-2.252, 9.054, 16.138], [0.982, 12.138, 16.03], [0.138, 9.83, 15.988], [-4.011, 10.721, 15.925], [-4.686, 8.27, 16.058], [-1.656, 11.344, 15.109], [-6.413, 10.072, 16.059], [-3.237, 13.134, 16.034], [-8.102, 11.89, 15.978], [-4.945, 14.959, 16.08], [-5.691, 12.532, 16.115], [-9.797, 13.662, 16.115], [-10.41, 11.127, 15.094], [-7.457, 14.414, 16.048], [-12.136, 12.954, 15.883], [-9.083, 16.201, 14.993], [-1.177, 9.958, 18.1], [-1.87, 7.465, 18.075], [1.282, 10.62, 18.03], [-2.877, 11.651, 17.977], [-3.639, 9.245, 18.1], [-0.477, 12.317, 18.018], [-5.325, 11.0, 18.079], [-6.08, 8.574, 18.089], [-7.087, 12.718, 18.083], [-7.792, 10.337, 18.095], [-4.6, 13.42, 18.106], [-8.774, 14.412, 18.15], [-9.598, 11.962, 17.96], [-6.338, 15.132, 18.114], [-11.23, 13.716, 18.084], [-11.965, 11.102, 17.299], [-0.18, 10.935, 20.13], [-0.912, 8.521, 20.13], [-1.643, 6.107, 20.13], [-1.887, 12.659, 20.13], [-2.619, 10.245, 20.13], [-3.35, 7.831, 20.13], [-4.326, 11.969, 20.13], [-5.057, 9.555, 20.13], [-6.033, 13.694, 20.13], [-6.764, 11.28, 20.13], [-7.496, 8.866, 20.13], [-7.74, 15.418, 20.13], [-8.471, 13.004, 20.13], [-9.203, 10.59, 20.13], [-10.178, 14.728, 20.13], [-10.91, 12.314, 20.13], [-2.294, 8.866, 22.186], [0.876, 11.969, 22.186], [0.145, 9.555, 22.186], [-4.001, 10.59, 22.186], [-4.732, 8.176, 22.186], [-1.562, 11.28, 22.186], [-6.439, 9.9, 22.186], [-3.269, 13.004, 22.186], [-8.146, 11.624, 22.186], [-4.976, 14.728, 22.186], [-5.708, 12.314, 22.186], [-9.853, 13.349, 22.186], [-10.585, 10.935, 22.186], [-7.415, 14.038, 22.186], [-12.292, 12.659, 22.186], [-9.122, 15.763, 22.186]]}, "structure_relaxed_by_DFT": {"cell_angstrom": [[3.902, 5.518, 0.0], [-11.705, 5.518, 0.0], [0.0, 0.0, 27.686]], "elements": ["Ba", "Ba", "Ba", "Ba", "O", "O", "O", "O", "Ba", "Ba", "Ba", "Ba", "O", "O", "O", "O", "Ba", "Ba", "Ba", "Ba", "O", "O", "O", "O", "Ba", "Ba", "Ba", "Ba", "O", "O", "O", "O", "Ba", "Ba", "Ba", "Ba", "O", "O", "O", "O", "Cu", "Cu", "Cu", "Cu", "Cu", "Cu", "Cu", "Cu", "Cu", "Cu", "Cu", "Cu", "Cu", "Cu", "Cu", "Cu", "Cu", "Cu", "Cu", "Cu", "Cu", "Cu", "Cu", "Cu", "Cu", "Cu", "Cu", "Cu", "Cu", "Cu", "Cu", "Cu", "Cu", "Cu", "Cu", "Cu", "Cu", "Cu", "Cu", "Cu", "Cu", "Cu", "Cu", "Cu", "Cu", "Cu", "Cu", "Cu", "Cu", "Cu", "Cu", "Cu", "Cu", "Cu", "Cu", "Cu", "Cu", "Cu", "Cu", "Cu", "Cu", "Cu", "Cu", "Cu"], "positions_angstrom": [[-5.854, 8.338, 5.5], [-5.854, 2.82, 5.5], [1.949, 2.82, 5.5], [-1.952, 2.82, 5.5], [-5.854, 5.201, 5.7], [-1.952, 5.201, 5.7], [-9.756, 5.201, 5.7], [1.949, 5.201, 5.7], [-7.805, 5.526, 7.325], [-3.903, 5.526, 7.325], [-0.001, 0.008, 7.325], [-0.001, 5.526, 7.325], [-7.805, 8.262, 7.235], [-3.903, 8.262, 7.235], [-0.002, 2.745, 7.235], [-3.903, 2.745, 7.235], [-5.852, 8.277, 9.32], [-5.852, 2.759, 9.32], [1.951, 2.759, 9.32], [-1.951, 2.759, 9.32], [-5.852, 5.518, 9.32], [-1.951, 5.518, 9.32], [-9.754, 5.518, 9.32], [1.951, 5.518, 9.32], [-7.718, 5.563, 11.267], [-3.873, 5.541, 11.356], [-0.05, -0.018, 11.243], [0.011, 5.476, 11.307], [-7.8, 8.293, 11.309], [-3.856, 8.266, 11.34], [-0.009, 2.757, 11.282], [-3.936, 2.764, 11.327], [-5.851, 8.551, 13.106], [-5.85, 2.767, 13.137], [1.952, 2.57, 13.14], [-1.948, 2.681, 13.061], [-5.727, 5.563, 13.225], [-1.833, 5.383, 13.2], [-9.749, 5.558, 12.721], [1.802, 5.522, 13.264], [-2.25, 9.022, 16.108], [0.964, 12.118, 16.028], [0.16, 9.787, 15.984], [-3.985, 10.709, 15.963], [-4.688, 8.255, 16.053], [-1.616, 11.33, 15.092], [-6.403, 10.048, 16.044], [-3.22, 13.116, 16.036], [-8.087, 11.849, 15.968], [-4.936, 14.926, 16.069], [-5.684, 12.509, 16.093], [-9.788, 13.606, 16.087], [-10.41, 11.127, 15.106], [-7.449, 14.399, 16.049], [-12.146, 12.911, 15.901], [-9.088, 16.182, 15.026], [-1.188, 9.955, 18.066], [-1.884, 7.475, 18.062], [1.267, 10.619, 18.018], [-2.884, 11.653, 17.999], [-3.641, 9.25, 18.076], [-0.482, 12.317, 18.016], [-5.337, 10.998, 18.062], [-6.078, 8.57, 18.078], [-7.09, 12.721, 18.059], [-7.789, 10.331, 18.07], [-4.602, 13.409, 18.086], [-8.788, 14.406, 18.117], [-9.586, 11.961, 17.961], [-6.326, 15.118, 18.092], [-11.228, 13.72, 18.061], [-11.956, 11.132, 17.425], [-0.194, 10.94, 20.1], [-0.926, 8.526, 20.1], [-1.657, 6.112, 20.1], [-1.901, 12.665, 20.1], [-2.633, 10.251, 20.1], [-3.364, 7.837, 20.1], [-4.34, 11.975, 20.1], [-5.071, 9.561, 20.1], [-6.047, 13.699, 20.1], [-6.778, 11.285, 20.1], [-7.51, 8.871, 20.1], [-7.754, 15.424, 20.1], [-8.485, 13.01, 20.1], [-9.217, 10.596, 20.1], [-10.192, 14.734, 20.1], [-10.924, 12.32, 20.1], [-2.308, 8.871, 22.156], [0.862, 11.975, 22.156], [0.131, 9.561, 22.156], [-4.015, 10.596, 22.156], [-4.746, 8.182, 22.156], [-1.576, 11.285, 22.156], [-6.453, 9.906, 22.156], [-3.283, 13.01, 22.156], [-8.16, 11.63, 22.156], [-4.99, 14.734, 22.156], [-5.722, 12.32, 22.156], [-9.867, 13.354, 22.156], [-10.599, 10.94, 22.156], [-7.428, 14.044, 22.156], [-12.306, 12.665, 22.156], [-9.136, 15.768, 22.156]]}, "run_times": ["search of a film's placings with PET-MAD (104 atoms): 93 s on 16 vCPUs (AMD EPYC).", "r²SCAN+rVV10 relaxation of a slab, 5 runs (40 to 104 atoms): 31 to 897 s each on 16 vCPUs (AMD EPYC).", "r²SCAN+rVV10 levels of a slab (104 atoms): 111 s on 16 vCPUs (AMD EPYC)."]}